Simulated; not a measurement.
{"formula": "Zr3PdO", "space_group": "Cmcm", "property": "optical response and colour of a metal", "method": {"name": "r²SCAN", "program": "dft", "known_error": "In our tests on 21 metals, its reflectance near 633 nm missed the measured one by 4 percentage points in the median, but by 19 to 28 in copper, TiN and AuAl₂, and in an earlier test by 38 in VN."}, "notes": ["The spectrum is that of independent particles, without local fields or spin–orbit coupling. The free electrons' damping isn't calculated, but taken as 0.1 eV. The transitions between bands are smeared by 0.1 eV, and their lifetimes, which would smooth peaks and dips, are left out.", "A reflectance is a flat surface's at normal incidence, and the colour is that of its mirror reflection in daylight. They and ε are means over polarisations. The film is free-standing and has that mean ε, and the sunlight is AM1.5G. The sphere is far smaller than the wavelength, and a value for a range is a mean over photon energy.", "The lowest plasmon is taken as the first energy at which ε₁ rises through zero with an ε₂ under 2, or under 5 if that zero is sharp. The strongest peak of energy loss can lie far higher. Over 8 eV ε₁ often grazes zero, so the plasmon can be many eV wide, and another zero could have counted. Its energy hasn't been tested against measurement."], "values": {"unscreened_plasma_energy_of_free_electrons_eV": 2.99, "least_unscreened_plasma_energy_over_polarisations_eV": 2.53, "polarisation_of_plasmon_and_onset": "along a", "lowest_plasmon_eV": 14.54, "interband_onset_eV": null, "reflectance_percent": {"450 nm": 54, "550 nm": 58, "633 nm": 58, "650 nm": 58}, "permittivity_at_633_nm": {"ε1": -0.45, "ε2": 26}, "interband_ε2": {"0.5 eV": 50, "0.75 eV": 30, "1 eV": 31, "1.25 eV": 31, "1.5 eV": 29, "2 eV": 25, "3 eV": 10, "5 eV": 8.4}, "plasmonic_quality_−ε1/ε2_at_633_nm": 0.02, "colour_CIELAB": {"L*": 81, "a*": -2, "b*": 4, "C*": 4}, "sunlight_absorbed_by_an_opaque_piece_percent": 43, "daylight_through_a_10_nm_film_percent": 20, "width_of_hyperbolic_range_eV": 0.0, "absorption_of_a_small_sphere_in_water_um2_per_um3": {"400 to 700 nm": 16, "700 to 1350 nm": 4.3}, "mean_interband_ε2_from_800_to_2500_nm": 32}, "structure": {"cell": {"a": 3.375, "b": 11.203, "c": 9.006}, "sites": [["Zr", "4c", 0, 0.0561, 0.25], ["Zr", "8f", 0, 0.3701, 0.0524], ["Pd", "4c", 0, 0.7569, 0.25], ["O", "4a", 0, 0, 0]], "relaxed_in": "r²SCAN", "starting_structure": "a calculated one from the Open Quantum Materials Database"}, "ground_state": {"method": "r²SCAN", "program": "dft", "energy_above_hull_meV_per_atom": 0, "magnetic_order": "none"}, "notes_on_the_results": {"notes": ["The free electrons' plasma energy is 2.99 eV (3.6 along a, 2.5 along b and 2.7 along c). The plasmon is given for light polarised along a, where the crystal conducts best. That polarisation's ε₁ first rises through zero at 0.73 eV, but with an ε₂ of 38 that is too damped to count as a plasmon. The lowest zero that is sharp, or has little loss, is the plasmon at 14.54 eV.", "Up to 8 eV, the mean ε₂ of the transitions between bands has a local peak of 12 at 4.4 eV. For light polarised along a, the ε₂ of the transitions between bands is already over 1 at 0.3 eV, the lowest energy that is looked at, so no onset is given. A clear window, in which it stays under 1 just above the plasmon, is looked for only where the plasmon lies under 5 eV.", "At 633 nm, by axis, ε is −4.3 + 27i along a, −0.14 + 26i along b and 3.0 + 24i along c. Depending on the polarisation, it reflects 61% along a, 58% along b and 55% along c, a contrast of 7 points by the unrounded values.", "Between 0.5 and 5 eV, a small sphere of it in water absorbs with its most prominent peak at 3.60 eV, where its cross-section for each volume is 43 μm² per μm³ and ε is −1.7 + 7.1i for the polarisation that absorbs most. By 5 eV that cross-section has risen further, to 62. The sphere's plasmon needs ε₁ near −3.5 and a small ε₂.", "From 1.80 eV to 2.14 eV, ε₁ is negative for one polarisation and positive for another, and that is the widest of several such stretches. But to count as hyperbolic it has to be larger in size than ε₂ in both, and no such range is 0.05 eV wide. Within that stretch it comes nearest at 1.94 eV, where ε is −3.8 + 28i along a, 0.03 + 26i along b and 3.3 + 24i along c."]}, "run_times": {"this_property": ["r²SCAN single point with independent-particle optics (10 atoms, 432 k-points, 216-point k-mesh for the optics, 153 bands, k·p interpolation between the k-points): 2.0 min on 4 vCPUs (AMD EPYC)."]}}